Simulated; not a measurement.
{"property": "core-level binding energies and their shifts (XPS)", "surface": "amorphous Ta₂O₅ with 4.7 OH per nm²", "species": "What this step leaves on the surface.", "step": "Later ligand exchange, on amorphous Ta₂O₅ with 4.7 OH per nm²: first AlMe₃ monomer binds at O–H and loses Me as CH₄; and in this step the grafted group loses Me as CH₄ to another O–H", "equation": "O–H* + O–AlMe₂* → (O)₂AlMe* + CH₄", "notation": "A star marks what is bound to the surface. The atoms before a grafted atom count the surface's hydrogens that its ligands have taken, and it may be bonded to more. Me is methyl.", "molecules": ["AlMe₃, trimethylaluminium (TMA)", "CH₄, methane"], "structure_from": "r²SCAN+rVV10 in our DFT code relaxed it, after a search with a learned potential. In that functional the step's energy is -0.85 eV, where a negative one is downhill. That doesn't show that the step occurs, and the product may have lower forms.", "series": ["Core levels after a step on several surfaces: first AlMe₃ monomer binds at X–H and loses Me as CH₄; and in this step the grafted group loses Me as CH₄ to another X–H, changing the surface", "Core levels after a step on amorphous Ta₂O₅ with 4.7 OH per nm²: first AlL₃ binds at O–H and loses L as HL; and in this step the grafted group loses L as HL to another O–H, changing the ligand L", "Core levels after a step on amorphous Ta₂O₅ with 4.7 OH per nm²: first a precursor of Al binds at O–H and loses Me as CH₄; and in this step the grafted group loses Me as CH₄ to another O–H, changing the rest of the precursor", "Core levels after a step on amorphous Ta₂O₅ with 4.7 OH per nm²: AlMe₃ monomer loses one Me after another, the first as it arrives from the gas, changing the number of ligands already lost"], "slab": "The slab was cut from a glass that the learned potential PET-MAD-S 1.6 quenched from the melt, and that r²SCAN+rVV10 relaxed to zero stress. Its lower part is held, and carries three split water molecules. That potential placed the water, and annealed the slab, and r²SCAN+rVV10 then chose among several forms. Here its cell has 66 O, 24 Ta, 13 H, Al and C in all, on 1.27 nm², which makes 0.79 of the added species per nm². This is one patch of 1.3 nm² of one glass, whose sites differ from each other and from other patches'. The clean face is metastable, as a rearranged form of a slab of 102 atoms lies about 1.0 eV lower in r²SCAN+rVV10.", "definition": "A binding energy is the energy that takes one electron out of that atom's core shell, with the other electrons relaxed and the nuclei held, as in the main line of an X-ray photoelectron spectrum (XPS). It counts from the clean face's vacuum level, with the substrate's own lines held where they are on the clean face, as spectra are aligned in practice. A measured spectrum counts from the sample's Fermi level, and so lies several eV lower, so it's the distances between the lines here, the substrate's included, that compare with one. A shift is this line less the other, so that a positive one is a higher binding energy. Its initial-state part is the change in the depth of the shell's Kohn–Sham level without a hole, and its final-state part is the rest, which is negative where the hole is better screened. Satellites, multiplets and vibrations are left out.", "method": "Plane-wave PAW DFT in VASP 6.6.1, in r²SCAN, HSE06 and PBEsol, all on that one structure, with a cutoff of 450 eV, real-space projectors, Gaussian smearing of 0.05 eV, the Γ point, and the Coulomb kernel cut off across the vacuum. The PAW files are O, Ta_pv, H, Al_GW and C. Each energy is the difference of two self-consistent total energies, with and without the hole (ΔSCF). The hole is spherical and has no spin, and the rest of the core is frozen. The runs have no spin. The electron leaves the slab. Our own classical correction turns the thin slab, with a hole in every cell, into a thick solid with one hole. It treats the hole as a charge in a layered dielectric (after Komsa and Pasquarello, Phys. Rev. Lett. 110, 095505, 2013), whose permittivity is the slab's own answer to a field in r²SCAN. With a hole the bands' fillings are held, with few or no empty bands, so VASP's warnings of too few bands and of their order are expected. The energy is minimised until a step gains under 3 meV, or for at most 16 steps (twice, if those still gain over 30), in PBEsol from the ground state's orbitals, and then in each other functional from the last one's. That aims at the state which grows out of the ground state, though where the hole pulls an empty level down, electrons can drift into it. Charges are Bader's, from critic2, and count the hole's own. They're only a rough guide to a shift, since a hole makes its atom's basin swell, and the border between two atoms of one element moves easily. So a species' gain of Bader electrons overstates what the hole draws from the slab, most of all where its atom is bonded to the surface. A bond here is a distance within about 0.4 Å of the sum of two covalent radii. For H that is 0.3 Å, so a line's fragment may be named without an H that bridges to the surface.", "scale": "The calculation gives only differences, so each functional is made to match one measured line of each element, which no shift depends on: Al 2p3/2 at 72.7 eV from the Fermi level in aluminium (as given by Preobrajenski et al., 2021), with HSE06 made to match r²SCAN on AlCl3 gas instead; C 1s at 290.84 eV in CH4 gas (as given by Wang and Chong, 2025); O 1s at 539.9 eV in H2O gas (as given by Ozaki et al., 2016); Ta 4f7/2 at 21.6 eV from the Fermi level in tantalum (as given by the X-Ray Data Booklet), with HSE06 made to match r²SCAN on TaCl5 gas instead. ", "known_errors": "Our lab check was on OH, water and small molecules on oxides, half of them on TiO₂. r²SCAN missed 14 measured shifts between two lines of one element in one sample by 0.30 eV on average, or 11% of their mean size (HSE06 by 0.31 eV and PBEsol by 0.29 eV), and by 1.1 at most, and had the right sign in 14 of the 14 of 0.2 eV or more. It missed 4 distances between lines of unlike elements by 0.34 eV on average, or 0.16% (HSE06 by 0.26 eV and PBEsol by 0.53 eV), and by 0.5 at most. That met our own marks. It had no case like this one, with such a species on this sort of substrate, so these values' errors may be larger. The scale of Al and Ta is set in a metallic crystal, and carries over to other materials less well. On such scales r²SCAN's binding energies of gases were off from measurements by -0.1 to +0.1 eV for Sn, -1.2 to -0.3 eV for Ti, -1.1 to -0.3 eV for Cr, +0.3 to +0.4 eV for Fe and +0.2 to +0.9 eV for Co (at most 0.3%), and no other element was tested. A distance between such a line and another element's has that error too, and shifts between like compounds should be surer. On the molecules by which we chose the PAW files, r²SCAN's shifts differed on average from those of all-electron PySCF, whose whole core relaxes, by 0.15 eV for Al (6%; 6 molecules; 0.09 eV in the final-state part alone), 0.05 eV for C (1%; 10 molecules; 0.03 eV in the final-state part alone), 0.03 eV for O (2%; 8 molecules; 0.05 eV in the final-state part alone) and 0.19 eV for Ta (6%; 3 molecules; 0.07 eV in the final-state part alone). In tests on a few insulators and semiconductors, a line moved by 0.03 eV on average and 0.16 at most with the holes twice as far apart, at the same coverage (21 holes, in PBEsol); by 0.03 eV on average and 0.10 at most with a thicker slab (9 holes, in PBEsol); by 0.01 eV on average and 0.08 at most with a finer k-mesh (15 holes, in PBEsol); by 0.03 eV on average and 0.13 at most with a cutoff of 600 eV and exact projectors (9 holes, in r²SCAN). Between our thin slabs of one compound, the distance of the substrate's own lines from each other varies by up to about 0.4 eV (0.7 in SrTiO₃). No shift of a surface species from a free molecule was checked against measurements, and such a one also has the error of the face's vacuum level. The lines are for this coverage, and include the field of the species in the other cells. In three PBEsol tests outside metals, a quarter of the coverage moved a line by 0.14 to 0.37 eV, or 14 to 27% of the species' change to the vacuum level. A line also depends on its structure: bonds 0.02 Å shorter moved one molecule's Hf 4f by 0.22 eV.", "substrate": {"about": "Its own lines are of a hole on one atom near the clean slab's middle, which is only 6 Å under its outermost atoms, moved by their initial-state shifts to the mean of that element's atoms there.", "binding_energy_eV": {"Ta 4f7/2": {"r²SCAN": 31.09, "HSE06": 31.19, "PBEsol": 30.48}, "O 1s": {"r²SCAN": 535.23, "HSE06": 535.32, "PBEsol": 535.34}}, "standard_deviation_of_those_atoms'_levels_in_r²SCAN_eV": {"Ta": 0.24, "O": 0.39}, "electronic_permittivity_in_the_slab's_middle_in_r²SCAN": 4.6, "change_of_the_vacuum_level_from_the_clean_face's_in_r²SCAN_eV": 0.44}, "lines": [{"line": "Al 2p3/2", "atom": "Al1", "which_is": "Al in CH3Al, bonded to C, and to 3 O of the surface", "atoms_like_it_with_itself": 1, "bond_lengths_ang": {"C": [1.94], "surface O": [1.75, 1.82, 1.89]}, "height_over_the_clean_face's_outermost_heavy_atom_ang": -1.3, "binding_energy_eV": {"r²SCAN": 78.5, "HSE06": 78.48, "PBEsol": 78.33}, "shifts": [{"from": "free AlMe3's Al bonded to 3 C", "eV": {"r²SCAN": -0.84, "HSE06": -0.82, "PBEsol": -0.99}, "initial-state_part_in_r²SCAN_eV": 0.41, "final-state_part_in_r²SCAN_eV": -1.25}], "in_r²SCAN": {"bader_charge_without_and_with_the_hole_e": [2.41, 2.73], "species'_gain_of_bader_electrons_with_the_hole": 0.38, "correction_for_the_hole's_images_already_included_eV": 2.47}}, {"line": "C 1s", "atom": "C2", "which_is": "C in CH3Al, bonded to 3 H and Al", "atoms_like_it_with_itself": 1, "bond_lengths_ang": {"H": [1.09, 1.09, 1.09], "Al": [1.94]}, "height_over_the_clean_face's_outermost_heavy_atom_ang": 0.1, "binding_energy_eV": {"r²SCAN": 288.2, "HSE06": 288.26, "PBEsol": 288.27}, "shifts": [{"from": "free AlMe3's C bonded to 3 H and Al", "eV": {"r²SCAN": -1.26, "HSE06": -1.22, "PBEsol": -1.27}, "initial-state_part_in_r²SCAN_eV": -0.25, "final-state_part_in_r²SCAN_eV": -1.01}], "in_r²SCAN": {"bader_charge_without_and_with_the_hole_e": [-0.72, -1.38], "species'_gain_of_bader_electrons_with_the_hole": 0.12, "correction_for_the_hole's_images_already_included_eV": 2.71}}, {"line": "O 1s", "atom": "O3", "which_is": "surface O bonded to H and Ta, and to Al of the species", "atoms_like_it_with_itself": 1, "bond_lengths_ang": {"H": [0.96], "Ta": [2.21], "species Al": [1.82]}, "height_over_the_clean_face's_outermost_heavy_atom_ang": -2.3, "binding_energy_eV": {"r²SCAN": 537.15, "HSE06": 537.16, "PBEsol": 537.08}, "shifts": [{"from": "the substrate's own line", "eV": {"r²SCAN": 1.92, "HSE06": 1.84, "PBEsol": 1.74}, "initial-state_part_in_r²SCAN_eV": 0.47, "final-state_part_in_r²SCAN_eV": 1.45}], "in_r²SCAN": {"bader_charge_without_and_with_the_hole_e": [-1.43, -0.89], "correction_for_the_hole's_images_already_included_eV": 2.35}}, {"line": "O 1s", "atom": "O4", "which_is": "surface O bonded to 2 Ta", "atoms_like_it_with_itself": 1, "bond_lengths_ang": {"Ta": [1.92, 1.92]}, "height_over_the_clean_face's_outermost_heavy_atom_ang": -2.0, "binding_energy_eV": {"r²SCAN": 534.92, "HSE06": 534.93, "PBEsol": 535.01}, "shifts": [{"from": "the substrate's own line", "eV": {"r²SCAN": -0.31, "HSE06": -0.38, "PBEsol": -0.33}, "initial-state_part_in_r²SCAN_eV": -0.41, "final-state_part_in_r²SCAN_eV": 0.1}], "in_r²SCAN": {"bader_charge_without_and_with_the_hole_e": [-1.17, -0.72], "correction_for_the_hole's_images_already_included_eV": 2.33}}, {"line": "O 1s", "atom": "O5", "which_is": "surface O bonded to 2 Ta, and to Al of the species", "atoms_like_it_with_itself": 1, "bond_lengths_ang": {"Ta": [1.85, 2.38], "species Al": [1.89]}, "height_over_the_clean_face's_outermost_heavy_atom_ang": -2.5, "binding_energy_eV": {"r²SCAN": 536.03, "HSE06": 536.07, "PBEsol": 536.05}, "shifts": [{"from": "the substrate's own line", "eV": {"r²SCAN": 0.8, "HSE06": 0.75, "PBEsol": 0.71}, "initial-state_part_in_r²SCAN_eV": 0.5, "final-state_part_in_r²SCAN_eV": 0.3}], "in_r²SCAN": {"bader_charge_without_and_with_the_hole_e": [-1.31, -0.79], "correction_for_the_hole's_images_already_included_eV": 2.29}}, {"line": "O 1s", "atom": "O6", "which_is": "surface O bonded to Ta, and to Al of the species", "atoms_like_it_with_itself": 1, "bond_lengths_ang": {"Ta": [1.87], "species Al": [1.75]}, "height_over_the_clean_face's_outermost_heavy_atom_ang": -1.2, "binding_energy_eV": {"r²SCAN": 534.66, "HSE06": 534.66, "PBEsol": 534.75}, "shifts": [{"from": "the substrate's own line", "eV": {"r²SCAN": -0.58, "HSE06": -0.65, "PBEsol": -0.59}, "initial-state_part_in_r²SCAN_eV": -0.96, "final-state_part_in_r²SCAN_eV": 0.38}], "in_r²SCAN": {"bader_charge_without_and_with_the_hole_e": [-1.29, -0.77], "correction_for_the_hole's_images_already_included_eV": 2.4}}], "agreement_of_the_functionals": {"shifts_whose_sign_they_agree_on": 6, "shifts_whose_sign_they_disagree_on": 0, "their_mean_span": "0.11 eV, or 11% of the shifts' mean size"}, "clean_face's_top_atoms'_binding_energies_in_r²SCAN_eV": ["O bonded to H and Ta, 1.2 Å deep: 535.55", "O bonded to H and Ta, 0.3 Å deep: 537.35", "O bonded to H and 2 Ta, 1.8 Å deep: 536.95", "O bonded to 2 Ta, 3.0 Å deep: 535.31", "O bonded to 3 Ta, 2.8 Å deep: 535.59"], "structure": {"about": "In Å, with z along the outward normal. The atoms with lines are numbered, and the rest of the species and the slab's nearest atoms follow.", "cell_ang": [[11.128, 0.0, 0.0], [-0.443, 11.412, 0.0], [0.0, 0.0, 23.0]], "atoms": ["Al1 0.00 0.00 0.00", "C2 0.76 -1.05 1.44", "O3 -1.22 -0.97 -0.94", "O4 1.34 3.55 -0.66", "O5 1.30 0.66 -1.20", "O6 -0.63 1.63 0.14", "H 0.95 -2.08 1.14", "H 1.70 -0.64 1.80", "H 0.09 -1.09 2.31", "H -1.16 -1.93 -0.85", "Ta 2.45 -0.30 -2.30", "Ta -0.11 2.55 -1.41", "Ta 1.97 5.36 -0.55", "Ta -2.30 -0.23 -2.72", "O -1.15 1.16 -2.41", "O 0.32 6.05 -1.16", "O 0.76 2.77 -3.25", "O 3.96 4.48 -0.44", "O 1.88 5.39 1.35", "O 2.76 5.22 -2.40", "O -1.13 -1.54 -3.69", "O -1.30 3.98 -1.56", "O 2.25 -2.03 -1.56", "O 1.35 -0.65 -3.78", "H 4.16 3.79 0.21", "O -3.25 -2.23 -2.78", "O -3.88 0.40 -1.70", "H 4.74 -1.13 1.12", "O 4.43 -2.02 0.94", "O 4.25 -0.51 -1.45", "O 3.63 0.67 -3.60", "Ta 4.17 4.00 -2.45", "O -0.50 -3.83 -2.91"]}, "run_times": ["the ground state of a slab in VASP, in PBEsol and then r²SCAN and then HSE06, with its answer to a field (105 atoms): 1,695 s on 16 vCPUs (AMD EPYC).", "a core hole of a slab in VASP, in PBEsol and then r²SCAN and then HSE06, 6 runs (105 atoms): 754 to 990 s each on 16 vCPUs (AMD EPYC, Intel Xeon)."]}